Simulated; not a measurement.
{"formula": "CaLa2As2", "space_group": "P4/mbm", "property": "optical response and colour of a metal", "method": {"name": "r²SCAN+rVV10", "program": "dft", "known_error": "In our tests on 21 metals, its reflectance near 633 nm missed the measured one by 4 percentage points in the median, but by 19 to 28 in copper, TiN and AuAl₂, and in an earlier test by 38 in VN."}, "notes": ["The spectrum is that of independent particles, without local fields or spin–orbit coupling. The free electrons' damping isn't calculated, but taken as 0.1 eV. The transitions between bands are smeared by 0.1 eV, and their lifetimes, which would smooth peaks and dips, are left out.", "A reflectance is a flat surface's at normal incidence, and the colour is that of its mirror reflection in daylight. They and ε are means over polarisations. The film is free-standing and has that mean ε, and the sunlight is AM1.5G. The sphere is far smaller than the wavelength, and a value for a range is a mean over photon energy. The dip is the lowest clear local minimum from 390 to 750 nm, and its place is only rough.", "r²SCAN+rVV10 misplaces the f levels of La, so the transitions from or to them are unreliable.", "The lowest plasmon is taken as the first energy at which ε₁ rises through zero with an ε₂ under 2, or under 5 if that zero is sharp. The strongest peak of energy loss can lie far higher. Over 8 eV ε₁ often grazes zero, so the plasmon can be many eV wide, and another zero could have counted. Its energy hasn't been tested against measurement."], "structure": {"cell": {"a": 8.106, "c": 4.197}, "sites": [["Ca", "2a", 0, 0, 0], ["La", "4h", 0.1514, 0.6514, 0.5], ["As", "4g", 0.3437, 0.8437, 0]], "relaxed_in": "r²SCAN+rVV10", "starting_structure": "a calculated one from the Alexandria database"}, "values": {"unscreened_plasma_energy_of_free_electrons_eV": 1.67, "least_unscreened_plasma_energy_over_polarisations_eV": 1.55, "polarisation_of_plasmon_and_onset": "across c", "lowest_plasmon_eV": 11.94, "interband_onset_eV": null, "reflectance_percent": {"450 nm": 36, "550 nm": 33, "633 nm": 34, "650 nm": 35}, "permittivity_at_633_nm": {"ε1": 6.9, "ε2": 8.8}, "dip_in_reflectance": {"wavelength_nm": 580, "reflectance_percent": 32}, "interband_ε2": {"0.5 eV": 9.8, "0.75 eV": 14, "1 eV": 15, "1.25 eV": 13, "1.5 eV": 8.4, "2 eV": 8.3, "3 eV": 12, "5 eV": 8.7}, "colour_CIELAB": {"L*": 64, "a*": 0, "b*": -3, "C*": 3}, "sunlight_absorbed_by_an_opaque_piece_percent": 62, "daylight_through_a_10_nm_film_percent": 44, "width_of_hyperbolic_range_eV": 0.0, "absorption_of_a_small_sphere_in_water_um2_per_um3": {"400 to 700 nm": 11, "700 to 1350 nm": 6.1}, "mean_interband_ε2_from_800_to_2500_nm": 13}, "ground_state": {"method": "r²SCAN+rVV10", "program": "dft", "energy_above_hull_meV_per_atom": 11, "magnetic_order": "none"}, "notes_on_the_results": {"notes": ["The free electrons' plasma energy is 1.67 eV (1.7 across c and 1.6 along c). The plasmon is given for light polarised across c, where the crystal conducts best. That polarisation's ε₁ first rises through zero at 0.37 eV, but with an ε₂ of 19 that is too damped to count as a plasmon. The lowest zero that is sharp, or has little loss, is the plasmon at 11.94 eV.", "Up to 8 eV, the mean ε₂ of the transitions between bands has local peaks of 15 at 1.0 eV, 13 at 3.2 eV and 10 at 5.3 eV. For light polarised across c, the ε₂ of the transitions between bands is already over 1 at 0.3 eV, the lowest energy that is looked at, so no onset is given. A clear window, in which it stays under 1 just above the plasmon, is looked for only where the plasmon lies under 5 eV.", "At 633 nm, depending on the polarisation, it reflects 33% across c and 37% along c, a contrast of 4 points.", "Between 0.5 and 5 eV, a small sphere of it in water absorbs with its most prominent peak at 4.68 eV, where its cross-section for each volume is 55 μm² per μm³ and ε is −0.17 + 7.1i. The sphere's plasmon needs ε₁ near −3.5 and a small ε₂.", "From 4.30 eV to 4.47 eV, ε₁ is negative for one polarisation and positive for another, and that is the widest of several such stretches. But to count as hyperbolic it has to be larger in size than ε₂ in both, and no such range is 0.05 eV wide. Within that stretch it comes nearest at 4.39 eV, where ε is −0.75 + 10i across c and 0.81 + 11i along c."]}, "run_times": {"this_property": ["r²SCAN+rVV10 single point with independent-particle optics (10 atoms, 216 k-points, 198 bands, k·p interpolation between the k-points): 2.2 min on 4 vCPUs (AMD EPYC)."]}}